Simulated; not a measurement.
{"fragment": "cyclo[CH(SiI3)CHCHCHCH]", "formula": "SiC5H5I3", "face": "Ti₅Si₃(0001)", "about": "Part of a network of reactions for the thermal atomic layer deposition of Ti5Si3 on itself. The slab was cut from the crystal at rev-vdW-DF2's lattice (a = 7.444, c = 5.105 Å), and is 7.7 Å thick, with its lowest 53% of atoms held and Si and Ti outermost. In rev-vdW-DF2 it had the lowest surface energy of 13 endings of 3 low-index faces that aren't polar, each in its smallest cell, at chemical potentials midway between those of the film's equilibria with its two neighbouring solids. It's a magnet in rev-vdW-DF2, with up to 0.3 μB on an atom, and the learned potentials that proposed its structures take no spin. In rev-vdW-DF2's tests of this slab with Cl, CO and an adatom, a finer k-mesh than the energies' moved an energy of adsorption by up to 0.005 eV (0.2%), and more held layers by 0.08 eV (3.8%), where the percentages are of those energies' mean size. The moments lie in the slab's held underside, and the calculated crystal has none. They vary by a few μB a cell with the method and the k-mesh, at little cost in energy. r²SCAN+rVV10 would make the clean slab a stronger magnet, and 10 meV an atom lower than without spin, but that state isn't used.", "method": "Plane-wave PAW DFT. rev-vdW-DF2 made the structures and vibrations, from starts that learned potentials proposed, and r²SCAN+rVV10, optB88-vdW and RPBE are single points on those structures. optB88-vdW is close kin to rev-vdW-DF2, so their agreement shows little, and RPBE has no dispersion, so it binds large fragments too weakly. A star marks what is adsorbed. Each fragment is alone in its cell on a clean face, where a film that grows is crowded and rough. Energies are electronic, with no zero-point energy unless they say so. The slab is Ti54Si36, with its lowest 48 atoms held, in a cell of 1.44 nm² by 27.5 Å, with a dipole correction. Its k-mesh is 2×2 shifted for structures and 3×3 shifted for energies, which are extrapolated from a Gaussian smearing of 0.2 eV. Each energy had a search for lower electronic states. rev-vdW-DF2's also tested for a magnet, and the other methods have spin only where it found one. Free molecules and solids were relaxed in rev-vdW-DF2 too, in cells and meshes of their own, and each method has one cutoff for them and the slab. Atoms count as bonded within 1.22 times the sum of their covalent radii plus 0.1 Å, and hollows of different stacking aren't told apart. Wavenumbers are with the slab held still, so by the reduced mass the stretch of a bond to one of its atoms is too low, by up to about half where that atom is much the lighter.", "search": "The learned potential PET-MAD relaxed 112 starts, which were made by bringing the free molecule down onto the face, so a form that lies behind a barrier isn't among them. It then tried 96 changes to the lowest. Another learned potential relaxed 144 more starts. DFT relaxed 5 of the proposed structures.", "known_errors": ["Against 9 binding energies of H, O and small molecules on Ru, Rh and Ir, derived from measurements, the mean absolute error was 0.33 eV (29% of the mean size) in rev-vdW-DF2, 0.49 (43%) in r²SCAN+rVV10, 0.33 (29%) in optB88-vdW and 0.29 (25%) in RPBE. In rev-vdW-DF2, all of them were too strong. RPBE's error is mostly that of NH₃ and two alkanes, which it binds too weakly or not at all. In rev-vdW-DF2, 7 differences between them of over 0.2 eV (0.61 on average) were 25% off, and 100% had the right sign. So rev-vdW-DF2 missed our pass mark (0.2 eV and 25%, with differences under 50% off and 85% right in sign). Trends between faces are barely tested. No measured case had a halogen, a precursor or a large ligand, or was on Mo or a compound.", "A random 75 early fragments were searched again, about three times as hard and from another seed. In rev-vdW-DF2 that found a state over 0.1 eV lower (3% of a mean formation energy) in 6 of them, by at most 0.8 eV. The larger ones among them had had about 50 to 65 starts on PET-MAD, where later ones have 112."], "first_starts_that_became_something_else_on_PET-MAD": {"cyclo[CH(SiI2)CHCHCHCH]* + I*": 20, "cyclo[CH(SiI)CHCHCHCH]* + 2 I*": 19, "cyclo[CH(Si)CHCHCHCH]* + 3 I*": 14, "cyclo[C(SiI3)CHCHCHCH]* + H*": 3, "others": 6}, "adsorption_energy_eV": {"reaction": "cyclo[CH(SiI3)CHCHCHCH](g) → cyclo[CH(SiI3)CHCHCHCH]*", "rev-vdW-DF2": -2.5, "r²SCAN+rVV10": -2.58, "optB88-vdW": -2.42, "RPBE": -0.52, "range": "2.06 eV, 103% of their mean size (0.16 eV without RPBE)", "signs": "agree"}, "formation_energy_eV": {"reaction": "3 HI(g) + SiH4(g) + 5 CH4(g) → cyclo[CH(SiI3)CHCHCHCH]* + 11 H2(g)", "rev-vdW-DF2": 1.31, "r²SCAN+rVV10": 1.92, "optB88-vdW": 1.3, "RPBE": 4.36, "range": "3.06 eV, 138% of their mean size (0.62 eV without RPBE)", "signs": "agree"}, "desorption": {"about": "Whole, by detailed balance with an ideal gas, assuming that every collision sticks with no barrier, on 15 sites a nm². It may react sooner. The adsorbate's atoms vibrate harmonically on a rigid slab, with imaginary modes and those under 50 cm⁻¹ raised to that, which understates the entropy of what is loosely bound.", "°C": [200, 300, 400], "rev-vdW-DF2_zero_point_change_on_adsorbing_eV": -0.05, "free_energy_of_adsorption_at_10_Pa_eV": {"rev-vdW-DF2": [-0.99, -0.67, -0.35], "r²SCAN+rVV10": [-1.06, -0.74, -0.43], "optB88-vdW": [-0.9, -0.58, -0.26]}, "log10_rate_constant_per_s": {"rev-vdW-DF2": [-6.9, -2.3, 0.9], "r²SCAN+rVV10": [-7.7, -3.0, 0.3], "optB88-vdW": [-6.0, -1.6, 1.5], "range": [1.7, 1.4, 1.2]}, "unbound_at_this_structure_or_too_weakly_bound_for_a_rate_in": ["RPBE"]}, "in_rev-vdW-DF2": {"bonded": "C to 1 Ti (×2); H to 1 Ti; C to 1 Si and 1 Ti; C to 2 Ti (×2)", "bonds_to_the_slab_Å": {"C5–Ti(s)": [2.35], "H6–Ti(s)": [1.97], "C7–Si(s)": [2.31], "C7–Ti(s)": [2.54], "C9–Ti(s)": [2.12], "C11–Ti(s)": [2.42, 2.45], "C13–Ti(s)": [2.32, 2.44]}, "own_bonds_Å": {"I1–Si2": 2.46, "Si2–I3": 2.46, "Si2–I4": 2.45, "Si2–C5": 1.91, "C5–H6": 1.15, "C5–C7": 1.53, "C7–C9": 1.46, "C9–C11": 1.46, "C5–C13": 1.52, "C11–C13": 1.49}, "bader_charge_e": -1.18, "bader_charges_e": {"I1": -0.44, "Si2": 1.92, "I3": -0.45, "I4": -0.45, "C5": -0.69, "C7": -0.3, "C9": -0.24, "C11": -0.31, "C13": -0.39}, "work_function_eV": {"clean": 4.54, "with_it": 4.27}, "d_band_centre_of_the_bonded_atoms_when_clean_eV": 0.95, "moment_of_the_cell_μB": {"clean": 2.07, "with_it": 1.07}, "largest_move_of_a_slab_atom_Å": 0.3, "wavenumbers_cm-1": "11 14 17 40 44 45 72 77 126 129 151 211 244 319 344 399 408 462 537 607 699 716 738 802 873 881 931 943 952 998 1025 1101 1198 1216 1263 1294 1420 2376 2967 3032 3047 3112", "poses_and_their_eV_above_it_on_the_structures_mesh": [["C to 1 Ti (×2); H to 1 Ti; C to 1 Si and 1 Ti; C to 2 Ti (×2)", 0.0], ["C to 1 Ti (×3); H to 1 Ti; C to 3 Ti; C to 1 Si and 1 Ti", 0.06], ["I to 1 Ti; C to 1 Ti (×2); H to 1 Ti (×2); C to 3 Ti", 0.12]], "structure_Å": "I1 0.00 0.00 3.79; Si2 2.08 1.33 3.85; I3 1.56 3.71 4.24; I4 3.66 0.46 5.51; C5 2.82 1.24 2.09; H6 1.88 1.70 1.60; C7 4.09 2.05 1.87; H8 4.15 3.03 2.35; C9 5.21 1.13 2.04; H10 6.09 1.34 2.64; C11 4.71 -0.22 1.79; H12 5.20 -1.07 2.27; C13 3.22 -0.17 1.68; H14 2.65 -0.98 2.15; Ti(s) 2.35 1.10 -0.21; Ti(s) 5.50 1.18 -0.06; Si(s) 3.92 3.21 -0.12; Ti(s) 3.89 -1.39 -0.17"}, "doubts": ["Some of these results are doubtful; see the notes after them."], "notes_on_the_results": {"doubts": ["It has no spin in r²SCAN+rVV10, which would make the slab a stronger magnet. Its energy includes rev-vdW-DF2's change with spin less the clean slab's, of -0.01 eV.", "It had the program's warning on its electronic state: unconfirmed state.", "In DFT 2 of its 5 starts didn't stay whole, and the lowest of those became cyclo[C(SiI)CHCHCHCH]* + H* + 2 I*, so this minimum may be a high and short-lived one, whose energy is no guide to how strongly the face binds it."]}, "run_times": ["a search for a fragment's poses with the learned potential PET-MAD (104 atoms): 1,383 s on 16 vCPUs (AMD EPYC).", "relaxations with a learned potential, and not DFT (104 atoms): 39 s on one shared H100.", "rev-vdW-DF2 relaxation of a slab, 6 runs (90 to 104 atoms): 360 to 4,484 s each on 16 vCPUs (AMD EPYC, Intel Xeon).", "rev-vdW-DF2 single point on a slab, with a search for lower electronic states, 4 runs (90 to 104 atoms): 103 to 3,225 s each on 16 vCPUs (AMD EPYC, Intel Xeon).", "r²SCAN+rVV10 single point on a slab, with a search for lower electronic states, 2 runs (90 to 104 atoms): 168 to 1,015 s each on 16 vCPUs (AMD EPYC, Intel Xeon).", "optB88-vdW single point on a slab, with a search for lower electronic states (90 atoms): 2,312 s on 16 vCPUs (Intel Xeon).", "RPBE single point on a slab, with a search for lower electronic states (90 atoms): 973 s on 16 vCPUs (AMD EPYC).", "rev-vdW-DF2 single point on a slab, with a search for lower electronic states, 2 runs (104 atoms): 1,372 to 3,059 s each on 32 vCPUs (AMD EPYC, Intel Xeon).", "rev-vdW-DF2 force constants of an adsorbate by finite differences in the DFT code, 3 runs (104 atoms): 985 to 3,171 s each on 16 vCPUs (AMD EPYC, Intel Xeon).", "optB88-vdW single point on a slab, with a search for lower electronic states (104 atoms): 1,020 s on 32 vCPUs (AMD EPYC).", "RPBE single point on a slab, with a search for lower electronic states (104 atoms): 622 s on 32 vCPUs (AMD EPYC)."]}